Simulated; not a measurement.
{"formula": "Mg2PtGa3", "space_group": "P6_3/mmc", "property": "orbital make-up of the electronic states", "method": {"name": "r²SCAN, with Löwdin's projections of the states", "program": "our DFT code", "known_error": "In our tests on 61 crystals, our DFT code and VASP agreed within 0.05 eV on a centre and 1 point on a share nine times in ten, but another choice of orbitals often changes a share by 10 to 60% of itself, and typically moves a centre by 0.1 eV, or by 0.3 for an early metal's d and 0.7 for a metal's p."}, "notes": ["Our DFT code projects the states on free atoms' orbitals, made orthogonal by Löwdin's method, and our own script averages over energy, so counts and shares are approximate.", "A shell's centre is the mean energy of the middle 80% of its filled states, over all its element's atoms, and its marks are the means around their 10% and 90% points. Its count includes its share of the bonds, so a formally empty shell has one too.", "Energies are from the Fermi level, and states are counted down to −12 eV, or −17 for Ga 4s and Ga 4p. A shell may have gaps between its marks, so its centre is a mean and needn't be a level. Weight in a distant band can pull a mark far out, and the centre too.", "Densities of states are of both spins, and are converged to about 5%, except beside narrow peaks and in dips. Those at the Fermi level are averaged over about 0.1 eV, so beside a steep edge they take in its tail.", "The rest of the states lies in shells that aren't named, such as most elements' outer s, or in no orbital, as between the atoms. Most metals' empty p shells aren't projected on, so their neighbours' counts and shares take in part of that weight.", "These states are calculated without spin–orbit coupling, which would split Pt 5d."], "values": {"filled_shells": {"Pt 5d": {"electrons_per_atom": 9.1, "centre_eV": -4.17, "lower_mark_eV": -5.8, "upper_mark_eV": -2.5}, "Ga 4s": {"electrons_per_atom": 1.1, "centre_eV": -7.21, "lower_mark_eV": -10.8, "upper_mark_eV": -1.9}, "Ga 4p": {"electrons_per_atom": 2.7, "centre_eV": -4.14, "lower_mark_eV": -8.8, "upper_mark_eV": -0.8}}, "states_at_the_fermi_level_per_eV_per_atom": 0.21, "mean_states_per_eV_per_atom_in_ranges_from_the_fermi_level": {"−1.5 to 0 eV": 0.31, "−0.3 to 0 eV": 0.23, "0 to 0.3 eV": 0.2, "0 to 1.5 eV": 0.25}, "shares_at_the_fermi_level_percent": {"Ga 4p": 55, "Ga 4s": 12, "Pt 5d": 10, "the rest": 23}, "states_at_the_fermi_level_per_eV_per_atom_of_its_element": {"Pt 5d": 0.12, "Ga 4s": 0.05, "Ga 4p": 0.23}}, "structure": {"cell": {"a": 5.214, "c": 8.487}, "sites": [["Mg", "4f", "1/3", "2/3", 0.0616], ["Pt", "2a", 0, 0, 0], ["Ga", "6h", 0.83, 0.66, 0.25]], "relaxed_in": "r²SCAN", "starting_structure": "a calculated one from the Alexandria database"}, "ground_state": {"method": "r²SCAN", "program": "our DFT code", "energy_above_hull_meV_per_atom": 17, "magnetic_order": "none"}, "notes_on_the_results": {"notes": ["Within 1.5 eV of the Fermi level the density of states, per eV and atom and averaged over about 0.1 eV, is highest (0.42) at −1.15 eV. It stays above half of that from −1.63 to −0.43 eV, which reaches beyond those 1.5 eV. Within 1.5 eV of the Fermi level it is lowest (0.17) at +0.55 eV."]}, "run_times": {"this_property": ["Our DFT code, r²SCAN single point with density of states (12 atoms, 320 k-points, 1,800-point k-mesh for the density of states): 16 s on 16 vCPUs (AMD EPYC)."]}}